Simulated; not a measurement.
{"formula": "Bi2MgO6", "space_group": "P4_2/mnm", "property": "dielectric response", "method": {"name": "r²SCAN perturbation theory, at 0 K", "program": "dft", "known_error": "In our tests against measurements, in r²SCAN, electronic permittivities were typically 5% off (81 crystals)."}, "notes": ["The remaining notes are on the crystal's structure and ground state.", "The ground state's two gaps alone don't show whether spin–orbit coupling has inverted the bands."], "caution": "Some of these results are doubtful; see the notes after them.", "structure": {"cell": {"a": 4.843, "c": 9.762}, "sites": [["Bi", "4e", 0, 0, 0.333], ["Mg", "2a", 0, 0, 0], ["O", "4f", 0.3035, 0.3035, 0], ["O", "8j", 0.3075, 0.3075, 0.3344]], "relaxed_in": "r²SCAN", "starting_structure": "a calculated one from the Materials Project"}, "values": {"static_permittivity": null, "electronic_permittivity": null, "ionic_permittivity": null, "refractive_index": null, "principal_refractive_indices": null, "birefringence": null, "reflectance_below_the_gap": null, "electronic_polarisability_Å3_per_formula_unit": null, "static_permittivity_tensor": null, "electronic_permittivity_tensor": null, "born_charges_e": null, "infrared_active_frequencies_cm-1": null, "permittivity_that_each_adds": null, "other_optical_frequencies_cm-1": null, "highest_polar_longitudinal_frequency_cm-1": null}, "ground_state": {"method": "r²SCAN", "program": "dft", "energy_above_hull_meV_per_atom": 14, "magnetic_order": "none"}, "notes_on_the_results": {"notes": ["The numbers that follow are only as calculated, and are too unsure to count as results. In r²SCAN the least direct gap is only 0.10 eV, which is too small for us to rely on the response to a field.", "Electronic permittivity ε∞, with the ions held: 6.02 in the plane of a and b and 6.02 along c, with a mean of 6.02. Well below the gap and above the vibrations, the mean gives a refractive index of 2.454, and the birefringence is 0.000.", "Born charges in e, as means over directions: Bi +5.16 (principal values +4.24, +5.48 and +5.77), Mg +2.27 (principal values +1.82, +2.42 and +2.57), O1 −1.93 (principal values −2.73, −1.77 and −1.28), O2 −2.19 (principal values −3.44, −1.86 and −1.27).", "Static permittivity, with the ions free and the cell held: 16.1 in the plane of a and b and 12.0 along c, with a mean of 14.7. Of the 8.69 that the ions add to the mean permittivity, 3.37 comes from the vibration at 194 cm⁻¹ (kinetic energy 82% O and 14% Bi), 1.72 from that at 429 cm⁻¹ (62% O and 33% Mg) and 0.99 from that at 545 cm⁻¹ (97% O). The lowest vibration that adds 0.1 or more is at 129 cm⁻¹ (73% Bi, 15% Mg and 12% O), and adds 0.36. The polar vibrations' mean frequency, weighted by what each adds and taken over inverse squares, is 240 cm⁻¹.", "Optical vibrations at Γ, without the longitudinal shift, run from 68 to 674 cm⁻¹, and number 51. The lowest optical vibration's kinetic energy is 96% Bi, and the highest one's 99% O. With the field that a long polar wave brings, the polar vibrations reach 670 cm⁻¹ at most, so the highest frequency is still the 674 of one that isn't polar.", "Spin–orbit coupling may invert the bands, and these values, which leave it out, could then be far off.", "The remaining notes are on the crystal's structure and ground state.", "In r²SCAN, a gap as narrow as this crystal's is often half the real one, or less."]}, "run_times": {"this_property": ["r²SCAN DFPT Γ-point phonons, permittivity and Born charges with their ground state (18 atoms, 192 k-points, 1,568-point k-mesh for the field's response in a reduced basis): 17 min on 16 vCPUs (AMD EPYC)."]}}